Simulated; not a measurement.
{"formula": "Zn2P2S6", "space_group": "C2/m", "property": "relaxed structure and ground state", "method": {"name": "rev-vdW-DF2", "program": "VASP 6.6.1", "in_general": "The crystal is relaxed with density functional theory in VASP, a plane-wave PAW code, using rev-vdW-DF2, a nonlocal van der Waals functional, with spin. DFT starts from a learned potential's guess (PET-MAD or PET-OMat) where that lies near the starting structure, and from the starting structure too where the guess goes far. A few collinear magnetic orders are tried wherever a moment survives, and the relaxation keeps the starting symmetry unless such an order lowers it. All this is at 0 K, for perfectly ordered crystals, without zero-point energy, spin–orbit coupling or a Hubbard U. VASP gives the energies, forces and stresses, and our own optimiser moves the atoms and the cell, with the stress corrected for the finite cutoff."}, "notes": ["Its formula, as written here, counts as 2 formula units."], "values": {"volume_Å3_per_atom": 19.88, "density_g_per_cm3": 3.22, "formation_energy_eV_per_atom": -0.447, "band_gap_eV": 1.9, "least_direct_gap_eV": 2.35, "magnetic_order": "none"}, "structure": {"cell": {"a": 5.969, "b": 10.337, "c": 6.741, "beta": 107.06}, "sites": [["Zn", "4g", 0, 0.1676, 0], ["P", "4i", 0.4429, 0, 0.8283], ["S", "4i", 0.2498, 0, 0.2491], ["S", "8j", 0.2491, 0.3338, 0.251]], "relaxed_in": "rev-vdW-DF2", "starting_structure": "a calculated one from the Materials Project", "before_relaxation": {"space_group": "C2/m", "cell": {"a": 6.011, "b": 10.41, "c": 7.493, "beta": 105.37}, "sites": [["Zn", "4g", 0, 0.167, 0], ["P", "4i", 0.4493, 0, 0.847], ["S", "4i", 0.245, 0, 0.2236], ["S", "8j", 0.2384, 0.3355, 0.2238]]}}, "notes_on_the_results": {"notes": ["Relaxed Zn₂P₂S₆ (its formula unit is taken as ZnPS₃): space group C2/m, 10 atoms in the primitive cell, 19.88 Å³ per atom, 3.22 g/cm³", "Neighbours: Zn has 6 S (4 at 2.56 and 2 at 2.57 Å) [ZnS₆ octahedron, angles 85 to 96°]. P has 3 S at 2.05 Å and 1 P at 2.21 Å. S1 has 1 P at 2.05 Å and 2 Zn at 2.56 Å. S2 has 1 P at 2.05 Å and 2 Zn at 2.56 and 2.57 Å. The shortest Zn–Zn distance is 3.44 Å.", "The strongest bonds, judged by their lengths, form layers, and the shortest contact between those is P–S at 3.73 Å.", "Formation energy: −0.447 eV per atom, from hcp Zn (space group P6_3/mmc), black P (space group Cmce; measured enthalpies usually start from red P or else from white P, which lies higher) and orthorhombic S₈ (space group Fddd).", "Magnetism: no moments survive from a start with parallel spins.", "Band gap (rev-vdW-DF2): 1.90 eV, indirect, from a point near k = (0.32, 0.98, −0.39) to Γ. The least direct gap is 2.35 eV, at a point near k = (0.28, 1, −0.32). Here k is in the reciprocal axes of the conventional cell."]}, "run_times": {"this_calculation": ["VASP, rev-vdW-DF2 single point (10 atoms, 3×3×3 k-mesh, spin-polarised, light settings): 30 s on 16 vCPUs (AMD EPYC).", "The learned potential PET-OMat, finite-difference Hessian to precondition DFT's relaxation, 2 runs (10 atoms): 9 s each on 4 vCPUs (AMD EPYC).", "VASP, rev-vdW-DF2 relaxation, 2 runs (10 atoms): 2.0 min (3×3×3 k-mesh, 5 steps) and 2.5 min (100 k-points, 3 steps) on 16 vCPUs (Intel Xeon).", "VASP, rev-vdW-DF2 single point with band energies (10 atoms, 48 k-points, bands at 210 k-points): 96 s on 16 vCPUs (AMD EPYC).", "Together these used 1.8 vCPU-hours."]}}